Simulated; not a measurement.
{"formula": "In3O3(PO4)", "space_group": "R3m", "property": "elastic stiffness", "method": {"name": "r²SCAN, from the stresses under strains of about 1% with the atoms relaxed, at 0 K", "program": "dft", "known_error": "In our tests of r²SCAN on semiconductors and insulators without moments, the bulk modulus was typically 6% from the measured one (167 crystals), and the shear modulus 4%, mostly too high (57)."}, "notes": ["The constants are the independent ones, in Voigt's notation, with x along a and y in the plane of a and b.", "The first three moduli are a polycrystal's, as Hill's means of Reuss's and Voigt's bounds, and they give the sound speeds and the Debye temperature. The hydrostatic bulk modulus is a single crystal's, in the limit of zero pressure. The minimum conductivity is Cahill's estimate of what vibrations alone would carry in the same solid fully disordered, at high temperature, and isn't the crystal's.", "An elastically stable crystal can still have unstable vibrations.", "The remaining notes are on the crystal's structure and ground state.", "The gap in r²SCAN is typically 20 to 30% too narrow, by our tests."], "structure": {"cell": {"a": 8.446, "c": 7.427}, "sites": [["In", "9b", 0.135, 0.865, 0], ["P", "3a", 0, 0, 0.6033], ["O", "3a", 0, 0, 0.8164], ["O", "9b", 0.2089, 0.7911, 0.772], ["O", "9b", 0.2329, 0.7671, 0.2102]], "relaxed_in": "r²SCAN", "starting_structure": "a calculated one from the Alexandria database"}, "values": {"bulk_modulus_GPa": 120, "shear_modulus_GPa": 26.4, "young_modulus_GPa": 73.8, "poisson_ratio": 0.4, "elastically_stable": true, "elastic_constants_GPa": {"C11": 128, "C12": 96.2, "C13": 125, "C33": 228, "C44": 43.7, "C14": -4.4}, "density_g_per_cm3": 5.29, "hydrostatic_bulk_modulus_GPa": 110, "bulk_modulus_bounds_GPa": [110, 131], "shear_modulus_bounds_GPa": [23.0, 29.8], "universal_anisotropy_index": 1.7, "bulk_over_shear_modulus": 4.56, "young_moduli_along_x_y_z_GPa": [45.5, 45.5, 87.6], "linear_compressibilities_along_x_y_z_per_TPa": [5.21, 5.21, -1.34], "longitudinal_sound_speed_km_per_s": 5.42, "transverse_sound_speed_km_per_s": 2.23, "mean_sound_speed_km_per_s": 2.53, "debye_temperature_K": 313, "minimum_lattice_thermal_conductivity_W_per_m_K": 0.95}, "ground_state": {"method": "r²SCAN", "program": "dft", "energy_above_hull_meV_per_atom": 70, "magnetic_order": "none"}, "run_times": {"this_property": ["r²SCAN relaxation in a fixed cell for the elastic constants, 4 runs (11 atoms, 144 k-points, 5 steps): 13 to 15 s each on 16 vCPUs (AMD EPYC), summing to 57 s.", "r²SCAN relaxation in a fixed cell for the elastic constants (11 atoms, 144 k-points, 3 steps): 18 s on 4 vCPUs (AMD EPYC).", "Together these used 16 vCPU-minutes."]}}